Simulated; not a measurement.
{"material": "amorphous La₀.₇Be₀.₃O₁.₃₅ on SiGe", "family": "amorphous insulators on silicon, germanium and other cubic channels", "design": {"channel": "SiGe", "host": "La", "guest": "Be", "share": 0.3, "nitrogen": 0}, "what": "one cell of amorphous La₀.₇Be₀.₃O₁.₃₅", "formula": "Be13La30O58", "method": "Quenched from the melt with the learned potential PET-MAD, which also gave the vibrations, and relaxed with its cell in r²SCAN (our DFT code). The gap with vibrations is from one snapshot, so its difference from the gap at rest is noisy. A gap is at Γ. It passes over one filled level for every 20 anions, and up to as many empty ones that are spread over fewer than ten atoms. The optical permittivity is from r²SCAN in VASP.", "check_against_measurements": {"summary": "This method failed its check, against internal photoemission from one group on 12 channels and photoemission from seven groups on silicon. Between channels, a change in the insulator's conduction edge over the channel's valence edge was 0.68 eV off (root mean square), where 0.5 was allowed and predicting no change gives 0.70. A change of insulator was 0.69 eV off for electrons, against 0.64, and 0.87 for holes, against 0.92. Without silica, both were about twice as far off as predicting no change. Against internal photoemission, the conduction edges of insulators other than silica lay 0.5 eV too low on silicon, on average, and 0.5 eV too high on germanium. Barriers for holes were 0.7 eV too high on average, and Al₂O₃'s and HfO₂'s on silicon 0.9 to 2.3 eV too high. Nine of the alloy channels weren't compared, SiGe among them. The channel's gap, which the barrier for electrons subtracts, is unchecked, as are the density, the permittivity and the bonds.", "properties": {}}, "caveats": ["By our own rule, a cell is partly crystallised if its cations' strongest Bragg peak is over half a perfect crystal's. Glassy ones have 0.15 to 0.4 of it, and some lie between.", "The hybrid's gaps of these glasses can miss those of real films by about 2 eV either way. Silica's is 9.9 eV against a measured 8.9 (Afanas'ev and Stesmans, 2000)."], "quench_ps": 13.8, "partly_crystallised": false, "density_g_cm3": 5.62, "optical_permittivity_zz": 3.953, "gap_ev": {"r2scan": 3.82, "hse06": 4.863, "dielectric_dependent_pbe0": 5.633, "dielectric_dependent_pbe0_with_vibrations": 5.579}, "cations": {"Be": {"anions_around": 3.308, "median_bond_angstrom": 1.572}, "La": {"anions_around": 6.7, "median_bond_angstrom": 2.48}}, "largest_force_left_ev_angstrom": 0.025, "structure_from_learned_potential": {"lattice_angstrom": [[11.542, 0.0, 0.0], [0.0, 11.542, 0.0], [0.0, 0.0, 11.542]], "sites_fractional": [["O", 0.3881, 0.1321, 0.0442], ["O", 0.57, 0.8356, 0.236], ["O", 0.9827, 0.9128, 0.0946], ["O", 0.1092, 0.6434, 0.2002], ["La", 0.5741, 0.7613, 0.9114], ["O", 0.3262, 0.4704, 0.7536], ["O", 0.611, 0.4301, 0.3322], ["O", 0.0891, 0.2905, 0.8158], ["O", 0.9106, 0.8006, 0.6982], ["Be", 0.4057, 0.1085, 0.903], ["Be", 0.6694, 0.0563, 0.5272], ["O", 0.5126, 0.7614, 0.7177], ["O", 0.7546, 0.0766, 0.9743], ["Be", 0.2993, 0.9127, 0.9483], ["O", 0.4728, 0.3837, 0.0825], ["O", 0.6814, 0.9319, 0.8044], ["Be", 0.9953, 0.8041, 0.4547], ["O", 0.0892, 0.4284, 0.5941], ["La", 0.1987, 0.1206, 0.1852], ["O", 0.3397, 0.2119, 0.8341], ["La", 0.6422, 0.4933, 0.5395], ["La", 0.1321, 0.4906, 0.8241], ["La", 0.4557, 0.9653, 0.6776], ["La", 0.935, 0.6754, 0.0947], ["O", 0.3517, 0.0372, 0.3178], ["Be", 0.1003, 0.8783, 0.038], ["La", 0.6984, 0.1667, 0.7444], ["La", 0.9157, 0.0508, 0.4525], ["O", 0.5063, 0.6069, 0.027], ["O", 0.2068, 0.4949, 0.0222], ["La", 0.0778, 0.4205, 0.1806], ["O", 0.713, 0.1499, 0.4273], ["O", 0.5898, 0.9293, 0.0147], ["La", 0.3498, 0.6508, 0.6596], ["Be", 0.1236, 0.7772, 0.829], ["O", 0.109, 0.2446, 0.0621], ["Be", 0.6405, 0.0099, 0.918], ["La", 0.7764, 0.514, 0.8477], ["La", 0.5062, 0.1544, 0.393], ["La", 0.7314, 0.9466, 0.1673], ["O", 0.01, 0.2898, 0.3232], ["La", 0.8051, 0.3198, 0.3288], ["O", 0.8778, 0.0437, 0.2543], ["O", 0.7468, 0.6134, 0.6608], ["La", 0.395, 0.4543, 0.322], ["La", 0.2972, 0.6584, 0.0885], ["Be", 0.0238, 0.8612, 0.6664], ["La", 0.7256, 0.8167, 0.6193], ["O", 0.5927, 0.939, 0.4981], ["O", 0.8643, 0.829, 0.4401], ["O", 0.1684, 0.6795, 0.7528], ["O", 0.3766, 0.8107, 0.9844], ["O", 0.6807, 0.4637, 0.0355], ["O", 0.8013, 0.7535, 0.229], ["O", 0.9487, 0.0945, 0.8133], ["O", 0.4541, 0.5774, 0.5011], ["O", 0.4109, 0.6439, 0.2569], ["O", 0.1802, 0.5007, 0.3552], ["O", 0.7863, 0.7209, 0.9548], ["O", 0.049, 0.8947, 0.54], ["La", 0.3027, 0.3189, 0.9987], ["Be", 0.81, 0.4308, 0.0946], ["O", 0.0945, 0.7664, 0.9615], ["O", 0.3028, 0.0838, 0.6095], ["La", 0.4929, 0.769, 0.4084], ["O", 0.548, 0.1129, 0.8747], ["La", 0.1637, 0.1007, 0.7652], ["La", 0.9282, 0.2263, 0.9711], ["La", 0.9504, 0.2986, 0.6705], ["O", 0.263, 0.3085, 0.2319], ["O", 0.5573, 0.1329, 0.6001], ["La", 0.9477, 0.5805, 0.5734], ["O", 0.0873, 0.9914, 0.3021], ["O", 0.7987, 0.2921, 0.1234], ["O", 0.3485, 0.8348, 0.5418], ["O", 0.9448, 0.5034, 0.7538], ["O", 0.8347, 0.5047, 0.2129], ["O", 0.6873, 0.6826, 0.4174], ["O", 0.0965, 0.8983, 0.7735], ["Be", 0.1216, 0.6207, 0.3335], ["La", 0.6524, 0.6052, 0.2146], ["O", 0.78, 0.0315, 0.6051], ["O", 0.8111, 0.3107, 0.8288], ["La", 0.2234, 0.9694, 0.4673], ["O", 0.6037, 0.3671, 0.6979], ["La", 0.1638, 0.3147, 0.4534], ["O", 0.3833, 0.3081, 0.4683], ["La", 0.6109, 0.2281, 0.0584], ["Be", 0.7877, 0.7544, 0.3618], ["La", 0.4372, 0.9544, 0.1439], ["Be", 0.547, 0.4829, 0.0358], ["O", 0.0567, 0.6924, 0.4257], ["O", 0.8391, 0.416, 0.5148], ["O", 0.3383, 0.9922, 0.8512], ["O", 0.5844, 0.1002, 0.206], ["Be", 0.9849, 0.976, 0.2159], ["O", 0.2117, 0.9498, 0.0468], ["O", 0.0604, 0.1614, 0.5594], ["La", 0.8843, 0.9158, 0.871], ["La", 0.4168, 0.3059, 0.6734], ["O", 0.9211, 0.4663, 0.0109]]}, "structure_after_r2scan": {"lattice_angstrom": [[11.397, -0.042, -0.025], [-0.042, 11.488, -0.318], [-0.025, -0.318, 11.771]], "sites_fractional": [["O", 0.4019, 0.1351, 0.0364], ["O", 0.554, 0.839, 0.2253], ["O", 0.9837, 0.9018, 0.1001], ["O", 0.1113, 0.6437, 0.2097], ["La", 0.5626, 0.7581, 0.8992], ["O", 0.3226, 0.4792, 0.7369], ["O", 0.6187, 0.422, 0.3323], ["O", 0.0847, 0.2918, 0.8123], ["O", 0.9126, 0.8034, 0.6989], ["Be", 0.4094, 0.1085, 0.8982], ["Be", 0.6686, 0.0659, 0.5313], ["O", 0.5002, 0.7662, 0.7085], ["O", 0.7551, 0.0699, 0.974], ["Be", 0.2925, 0.91, 0.9401], ["O", 0.4789, 0.3866, 0.0861], ["O", 0.6841, 0.925, 0.8018], ["Be", 0.0032, 0.809, 0.466], ["O", 0.0906, 0.4353, 0.602], ["La", 0.1709, 0.1255, 0.2011], ["O", 0.3449, 0.2151, 0.8339], ["La", 0.6457, 0.5033, 0.5374], ["La", 0.1364, 0.4908, 0.8254], ["La", 0.4544, 0.9701, 0.6755], ["La", 0.9367, 0.6704, 0.0935], ["O", 0.34, 0.0414, 0.3139], ["Be", 0.1004, 0.8722, 0.037], ["La", 0.7194, 0.1399, 0.7573], ["La", 0.913, 0.0497, 0.4507], ["O", 0.5053, 0.5985, 0.0039], ["O", 0.2099, 0.493, 0.024], ["La", 0.0786, 0.4239, 0.1865], ["O", 0.7183, 0.1565, 0.4363], ["O", 0.5792, 0.9295, 0.0064], ["La", 0.3359, 0.6525, 0.6394], ["Be", 0.1154, 0.773, 0.8234], ["O", 0.1086, 0.2387, 0.0611], ["Be", 0.6381, 0.0043, 0.9165], ["La", 0.7569, 0.5065, 0.839], ["La", 0.5074, 0.1473, 0.3975], ["La", 0.7249, 0.9274, 0.1557], ["O", 0.0248, 0.274, 0.3158], ["La", 0.8083, 0.3164, 0.3278], ["O", 0.8663, 0.0278, 0.2574], ["O", 0.7489, 0.6251, 0.664], ["La", 0.4006, 0.4461, 0.3239], ["La", 0.3125, 0.6526, 0.0894], ["Be", 0.0244, 0.8717, 0.6745], ["La", 0.7254, 0.8203, 0.6153], ["O", 0.5844, 0.9516, 0.491], ["O", 0.8714, 0.8243, 0.4461], ["O", 0.1435, 0.6744, 0.7347], ["O", 0.3656, 0.8029, 0.9721], ["O", 0.6877, 0.4674, 0.0384], ["O", 0.8014, 0.7485, 0.2339], ["O", 0.9383, 0.0888, 0.8093], ["O", 0.4535, 0.5831, 0.49], ["O", 0.429, 0.6258, 0.2489], ["O", 0.1814, 0.5024, 0.3604], ["O", 0.7809, 0.7438, 0.9731], ["O", 0.0499, 0.9079, 0.5538], ["La", 0.3023, 0.3102, 0.0098], ["Be", 0.817, 0.428, 0.0965], ["O", 0.0859, 0.7611, 0.953], ["O", 0.3018, 0.0832, 0.6075], ["La", 0.4928, 0.7733, 0.3993], ["O", 0.5512, 0.1065, 0.8685], ["La", 0.1605, 0.1043, 0.758], ["La", 0.9314, 0.2345, 0.9625], ["La", 0.9417, 0.3103, 0.6621], ["O", 0.2668, 0.3054, 0.2308], ["O", 0.5697, 0.1422, 0.6118], ["La", 0.9608, 0.5994, 0.5976], ["O", 0.0765, 0.9787, 0.3105], ["O", 0.8042, 0.2907, 0.1218], ["O", 0.3468, 0.8341, 0.5315], ["O", 0.9382, 0.5043, 0.7623], ["O", 0.844, 0.5, 0.2177], ["O", 0.6861, 0.6881, 0.4178], ["O", 0.0998, 0.8997, 0.7829], ["Be", 0.1266, 0.6252, 0.3411], ["La", 0.6557, 0.5931, 0.2168], ["O", 0.7801, 0.0257, 0.5997], ["O", 0.8053, 0.3111, 0.8262], ["La", 0.2223, 0.9652, 0.4621], ["O", 0.6058, 0.4144, 0.7105], ["La", 0.1681, 0.3212, 0.461], ["O", 0.3911, 0.3079, 0.477], ["La", 0.612, 0.2208, 0.0635], ["Be", 0.7923, 0.7528, 0.3642], ["La", 0.4262, 0.9657, 0.1357], ["Be", 0.5507, 0.4796, 0.0295], ["O", 0.0753, 0.7016, 0.4401], ["O", 0.8432, 0.4228, 0.5118], ["O", 0.3358, 0.9916, 0.8498], ["O", 0.5828, 0.1038, 0.2098], ["Be", 0.9758, 0.9593, 0.2224], ["O", 0.2097, 0.9504, 0.0451], ["O", 0.0581, 0.1723, 0.5561], ["La", 0.8862, 0.9056, 0.8825], ["La", 0.4318, 0.3127, 0.6829], ["O", 0.929, 0.462, 0.0175]]}, "run_times": ["r²SCAN and HSE06 on the channel's crystal in our DFT code (8 atoms): 40 s on 16 vCPUs (AMD EPYC).", "melt, quench and vibrations of the glass with PET-MAD, 6 runs (101 atoms): 2,463 to 2,629 s each on 4 vCPUs (AMD EPYC).", "r²SCAN relaxation of the glass in our DFT code, 6 runs (101 atoms): 337 to 591 s each on 16 vCPUs (AMD EPYC, Intel Xeon).", "levels of the glass in our DFT code, once with HSE06 and twice with dielectric-dependent PBE0, 6 runs (101 atoms): 236 to 787 s each on 16 vCPUs (AMD EPYC, Intel Xeon).", "melt and quench of the insulator on the channel with PET-MAD, 10 runs (219 atoms): 1,237 to 3,216 s each on 16 vCPUs (AMD EPYC).", "r²SCAN relaxation of the stack in our DFT code, 10 runs (219 atoms): 175 to 739 s each on 16 vCPUs (AMD EPYC, Intel Xeon)."]}